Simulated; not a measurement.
{"formula": "CaVF4", "space_group": "C2/c", "property": "lattice thermal conductivity", "of": {"temperature_K": 600}, "method": {"name": "the phonons' Boltzmann equation with three-phonon, four-phonon and isotope scattering but none by spins, and wave-like tunnelling between branches, on forces from r²SCAN+U", "program": "The DFT code, phono3py 4.13 and FourPhonon 1.3, with our own scripts for the force constants", "known_error": "In our tests near 300 K, some in PBEsol, crystals that were too anharmonic for this method or had imaginary modes came out at 0.3 to 4 times the measured value."}, "notes": ["The crystal is taken as perfectly ordered, and any mixing of its elements on one kind of site, as in a solid solution, would usually lower the conductivity, and greatly if their masses differ widely.", "The forces are those of the ferromagnetic state that was calculated, at 0 K. Heat that the spins carry is left out, and so is their scattering of phonons. That scattering would lower the lattice's part, above all where the spins are disordered. In our test at 300 K, MnF₂, MnO and MnTe, and NiO and Fe₂O₃ with a U, came out at 0.7 to 1.4 times their measured conductivities, but Cr₂O₃ at 3.4 times.", "An element's sites are numbered in the order in which the structure lists them.", "Wavevectors q are in the reciprocal axes of the conventional cell.", "The remaining notes are on the crystal's structure and ground state.", "In our tests on five chlorides and bromides, the gap in r²SCAN with a U was up to 1.5 eV too narrow. We have tested no fluoride, whose gap may be several eV too narrow.", "r²SCAN+U can choose the wrong magnetic order, or give one to a crystal that really has none."], "caution": "Some of these results are doubtful; see the notes after them.", "values": {"conductivity_W_per_m_K": null}, "structure": {"cell": {"a": 11.661, "b": 5.317, "c": 5.365, "beta": 113.18}, "sites": [["Ca", "4e", 0, 0.2459, 0.25], ["V", "4c", 0.25, 0.25, 0], ["F", "8f", 0.1093, 0.4477, 0.0289], ["F", "8f", 0.1443, 0.0331, 0.6425]], "relaxed_in": "r²SCAN+U (U = 1 eV on V)", "starting_structure": "a calculated one from the Alexandria database"}, "ground_state": {"method": "r²SCAN+U", "program": "dft", "energy_above_hull_meV_per_atom": 70, "magnetic_order": "ferromagnetic", "kind_of_order_is_decided_in_this_method": false}, "notes_on_the_results": {"notes": ["The conductivity isn't settled, since at 600 K the calculated widths of its phonons are on average 10.4% of their frequencies, and we trust this perturbation theory only up to 8%. The fitted force constants give no imaginary phonon.", "The solution itself came to 1.75 W/(m K), as a mean over directions. That and the figures below may be far off, and count as no values. In our tests, crystals that were too anharmonic mostly came out at 0.4 to 0.9 times their measured conductivities, but CuI at 4 times. The force constants were fitted to the forces in 118 randomly displaced supercells, with Born charges found by perturbation theory with PBEsol+U, on the crystal as relaxed in that, with a U of 2.4 eV on V.", "By direction, the solution came to 1.85 W/(m K) along a, 1.76 along b and 1.78 along c, and its principal values are 1.58, 1.76 and 1.92. The lowest lies 27° from the normal to a and b.", "The heat capacity is 3.12 MJ/(m³ K). In displacements as large as classical thermal motion's, the cubic forces are 28% of the harmonic ones. The strongest bonds set that figure, which says little of a loosely held atom. Over all the modes, most of which carry little heat, the phonons' widths are on average 10.4% of their frequencies. Four-phonon collisions make 18% of the scattering of those that carry the heat.", "Half of the heat is carried by phonons below 74 cm⁻¹, and nine tenths below 294, in a spectrum that reaches 583. Half is carried by free paths of over 3.6 nm, in modes that hold 1.0% of the heat capacity. Half is carried by phonons that are faster than 3.0 km/s, and half by those that live longer than 1.2 ps. These medians follow whichever modes still carry the heat, so more scattering can raise them.", "By frequency, in steps of 50 cm⁻¹ from zero, the shares of the heat are 34, 29, 13, 7, 5, 4, 2, 2 and 1%, with 4% above 450. By branch, counted from the lowest at each wavevector, the first 6 carry 20, 27, 19, 2, 3 and 3%, and the other 30 together 26%.", "These are the 8 modes with the largest shares of the heat on this mesh of 810 wavevectors, each with its number of equivalent wavevectors, its frequency, speed and lifetime, and their joint share: branch 3 at q = (0, 1/9, 0), ×2, 43 cm⁻¹, 6.1 km/s, 6.7 ps, 3.2%; branch 3 at q = (0, 0, 1/9), ×2, 45 cm⁻¹, 6.0 km/s, 6.1 ps, 2.7%; branch 2 at q = (1/5, 1/9, 0), ×4, 35 cm⁻¹, 3.8 km/s, 6.1 ps, 1.8%; branch 2 at q = (1/5, 1/9, −1/9), ×4, 38 cm⁻¹, 3.6 km/s, 6.5 ps, 1.8%; branch 1 at q = (0, 0, 1/9), ×2, 25 cm⁻¹, 3.3 km/s, 12 ps, 1.7%; branch 2 at q = (0, 1/9, 1/9), ×4, 36 cm⁻¹, 3.5 km/s, 6.7 ps, 1.7%; branch 3 at q = (0, 1/9, 1/9), ×4, 62 cm⁻¹, 5.6 km/s, 2.3 ps, 1.6%; branch 3 at q = (1/5, 0, 0), ×2, 40 cm⁻¹, 6.2 km/s, 3.8 ps, 1.5%. The modes nearest Γ also stand for the longer waves that the mesh misses, so their shares, and those of the lowest frequencies, depend on the mesh. The four-phonon rates are sampled at random, so the lifetime and share of a mode that is scattered mostly that way can be far off.", "It would be 14% higher without four-phonon scattering, the same with one isotope of each element, and the same by relaxation times, which treat every collision as resisting the flow. Tunnelling between modes gives 42% of it, or 0.74 W/(m K), which is left out of the shares of the heat above. Our own correction for the longest sound waves, which phono3py's mesh samples poorly, gives 7% of the conductivity. In grains of 100 nm, whose walls scatter every phonon, it is 1.65 W/(m K), or 94% as much. That includes 0.74 W/(m K) of tunnelling, which was calculated again with the walls' scattering added to the modes' widths. Of the heat in those grains, tunnelling aside, half is carried below 83 cm⁻¹ and nine tenths below 311, and the lowest three branches carry 62%. With tunnelling, the conductivity within such a grain is 1.76 W/(m K) along a, 1.65 along b and 1.68 along c. Tunnelling isn't calculated again for the mean values without four-phonon scattering and with one isotope of each element, but is held at 0.74 W/(m K).", "By the fitted force constants, the lowest optical mode at Γ is 105 cm⁻¹, with 100% of its kinetic energy on F (77% on F1 and 23% on F2); and the lowest mode of the waves that double the cell, at the zone-boundary point q = (1, 0, 0), is 65 cm⁻¹, with 90% of its kinetic energy on F (71% on F1 and 20% on F2). A mode can be low because its atoms are heavy, so these shares needn't show which atom is held most loosely.", "At 600 K its phonons are strongly damped. Heat then also shifts their frequencies, which is left out, and can change the value by a third or more.", "A separate calculation of its harmonic spectrum, by frozen waves, found no imaginary mode at its own wavevectors.", "The remaining notes are on the crystal's structure and ground state.", "The magnetic order is undecided, since the lowest states are too close to rank with confidence.", "The gap depends on the order: in r²SCAN+U and on the same k-points, another state, with opposed spins and no net moment, has a gap that is 0.17 eV wider."]}, "run_times": {"this_property": ["Drawing of randomly displaced supercells: 2 s on 4 vCPUs (AMD EPYC).", "r²SCAN+U single point, 94 runs (spin-polarised): from 7 s (48 atoms, 6 k-points) to 93 s (60 atoms, 4 k-points) on 16 vCPUs, summing to 36 min.", "r²SCAN+U single point, 28 runs (spin-polarised): from 22 s (36 atoms, 4 k-points) to 79 s (36 atoms, 2×2×2 k-mesh) on 4 vCPUs (Intel Xeon), summing to 23 min.", "PBEsol+U single point, 2 runs (12 atoms, spin-polarised): 19 s (60 k-points) and 51 s (245 k-points) on 4 vCPUs (Intel Xeon).", "PBEsol+U relaxation (12 atoms, 60 k-points, spin-polarised, 5 steps): 34 s on 4 vCPUs (Intel Xeon).", "PBEsol+U single point with band energies (12 atoms, 245 k-points, bands at 132 k-points, spin-polarised): 20 s on 16 vCPUs (Intel Xeon).", "PBEsol+U single point with band energies (12 atoms, 245 k-points, bands at 10 k-points, spin-polarised): 50 s on 4 vCPUs (Intel Xeon).", "PBEsol+U DFPT permittivity and Born charges with their ground state (12 atoms, 96 k-points, further k-points of its own for the field's response, spin-polarised): 35 s on 16 vCPUs (Intel Xeon).", "phono3py and FourPhonon, phonon Boltzmann transport with three-phonon scattering and randomly sampled four-phonon processes, after a fit of force constants to given forces (12 atoms, 810 three-phonon q-points): 6.6 min on 16 vCPUs (Intel Xeon).", "Together these used 13 vCPU-hours."]}}